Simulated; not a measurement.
{"series": "on hydroxylated β-Ga₂O₃(010), with 5.8 terminal OH and 5.8 bridging OH per nm²: first GaMe₃ binds at O–H and loses Me as CH₄; and in this step the radical R replaces the grafted group's Me, which leaves as a radical", "what_changes": "the radical R", "about": "These values are gathered from the members' own records, and the series may have further members that aren't given here. A pair of members is compared in the methods that have both. The methods disagree on it if two put it in opposite orders, each by more than any stated margin, and it's otherwise too close to tell if one is within that margin. Signs are counted likewise. A percentage is null where the mean size is within the margin. Agreement between methods doesn't show that they're right.", "quantities": [{"quantity": "the adsorption energy, in eV", "methods_and_checks": ["Plane-wave PAW DFT on slabs in the DFT code, with no zero-point terms. A learned potential proposed the structures, r²SCAN+rVV10 converged them, and any other method is a single point on those. This sort of step hasn't been checked against measurements. Where 17 of our saddles' energies from the gas were set against experiments, mostly for small molecules on silicon and metals, r²SCAN+rVV10 was off by 0.38 eV on average (70% of their mean size), and too low in 16. On the same structures the error was 0.30 eV (55%) in rev-vdW-DF2, 0.28 eV (51%) in RPBE. RPBE has no dispersion term, so can put a state that dispersion binds, as it does a large adsorbed molecule, far too high. The methods' agreement is therefore also counted without it."], "members": [{"member": "O", "note": "Its own record lists a doubt. Its radical was aimed by rule.", "r²SCAN+rVV10": -0.57, "HSE06-D3(BJ)": -0.32, "rev-vdW-DF2": -0.68, "RPBE": -0.3}, {"member": "OH", "note": "Its own record lists a doubt. In its adsorbed state the surface is already a radical, so the gas has begun to react.", "r²SCAN+rVV10": -1.96, "HSE06-D3(BJ)": -1.61, "rev-vdW-DF2": -1.83, "RPBE": -1.21, "ωB97M-V": -1.73}], "agreement": {"margin": 0.03, "all methods but RPBE": {"on_each_member's_sign": {"agree": 2, "disagree": 0}, "on_each_pair's_order": {"agree": 1, "disagree": 0}}, "all methods": {"on_each_member's_sign": {"agree": 2, "disagree": 0}, "on_each_pair's_order": {"agree": 1, "disagree": 0}}, "HSE06-D3(BJ) against r²SCAN+rVV10": {"on_each_member's_sign": {"agree": 2, "disagree": 0}, "on_each_pair's_order": {"agree": 1, "disagree": 0}, "mean_difference": 0.3, "mean_absolute_difference_as_percent_of_the_mean_size": 23.7, "mean_absolute_difference_in_changes_between_members_as_percent_of_their_mean_size": 7.2}, "rev-vdW-DF2 against r²SCAN+rVV10": {"on_each_member's_sign": {"agree": 2, "disagree": 0}, "on_each_pair's_order": {"agree": 1, "disagree": 0}, "mean_difference": 0.01, "mean_absolute_difference_as_percent_of_the_mean_size": 9.5, "mean_absolute_difference_in_changes_between_members_as_percent_of_their_mean_size": 17.3}, "RPBE against r²SCAN+rVV10": {"on_each_member's_sign": {"agree": 2, "disagree": 0}, "on_each_pair's_order": {"agree": 1, "disagree": 0}, "mean_difference": 0.51, "mean_absolute_difference_as_percent_of_the_mean_size": 40.3, "mean_absolute_difference_in_changes_between_members_as_percent_of_their_mean_size": 34.5}}}, {"quantity": "the reaction energy, in eV", "methods_and_checks": ["Plane-wave PAW DFT on slabs in the DFT code, with no zero-point terms. A learned potential proposed the structures, r²SCAN+rVV10 converged them, and any other method is a single point on those. This sort of step hasn't been checked against measurements. Where 17 of our saddles' energies from the gas were set against experiments, mostly for small molecules on silicon and metals, r²SCAN+rVV10 was off by 0.38 eV on average (70% of their mean size), and too low in 16. On the same structures the error was 0.30 eV (55%) in rev-vdW-DF2, 0.28 eV (51%) in RPBE. RPBE has no dispersion term, so can put a state that dispersion binds, as it does a large adsorbed molecule, far too high. The methods' agreement is therefore also counted without it."], "members": [{"member": "O", "note": "Its own record lists a doubt. Its radical was aimed by rule.", "r²SCAN+rVV10": -1.86, "HSE06-D3(BJ)": -1.4, "rev-vdW-DF2": -1.82, "RPBE": -1.8}, {"member": "OH", "note": "Its own record lists a doubt.", "r²SCAN+rVV10": -2.29, "HSE06-D3(BJ)": -2.06, "rev-vdW-DF2": -2.18, "RPBE": -2.0, "ωB97M-V": -2.09}], "agreement": {"margin": 0.03, "all methods but RPBE": {"on_each_member's_sign": {"agree": 2, "disagree": 0}, "on_each_pair's_order": {"agree": 1, "disagree": 0}}, "all methods": {"on_each_member's_sign": {"agree": 2, "disagree": 0}, "on_each_pair's_order": {"agree": 1, "disagree": 0}}, "HSE06-D3(BJ) against r²SCAN+rVV10": {"on_each_member's_sign": {"agree": 2, "disagree": 0}, "on_each_pair's_order": {"agree": 1, "disagree": 0}, "mean_difference": 0.345, "mean_absolute_difference_as_percent_of_the_mean_size": 16.6, "mean_absolute_difference_in_changes_between_members_as_percent_of_their_mean_size": 53.5}, "rev-vdW-DF2 against r²SCAN+rVV10": {"on_each_member's_sign": {"agree": 2, "disagree": 0}, "on_each_pair's_order": {"agree": 1, "disagree": 0}, "mean_difference": 0.075, "mean_absolute_difference_as_percent_of_the_mean_size": 3.6, "mean_absolute_difference_in_changes_between_members_as_percent_of_their_mean_size": 16.3}, "RPBE against r²SCAN+rVV10": {"on_each_member's_sign": {"agree": 2, "disagree": 0}, "on_each_pair's_order": {"agree": 1, "disagree": 0}, "mean_difference": 0.175, "mean_absolute_difference_as_percent_of_the_mean_size": 8.4, "mean_absolute_difference_in_changes_between_members_as_percent_of_their_mean_size": 53.5}}}]}